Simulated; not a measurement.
{"formula": "Ba2MgRhO6", "space_group": "Fm-3m", "property": "altermagnetism and spin splitting", "method": {"name": "r²SCAN", "program": "dft", "known_error": "Its classing of a given order agreed with a second analysis for all 137 antiferromagnets in our tests, so it is as sure as the calculated order and structure."}, "notes": ["These values belong to the calculated collinear order, which may well not be the real one, and another order would have others.", "The remaining notes are on the crystal's structure and ground state.", "r²SCAN can choose the wrong magnetic order, or give one to a crystal that really has none."], "caution": "The crystal's structure or ground state is in some doubt; see the notes after the results.", "values": {"is_altermagnet": false, "largest_spin_moment_within_a_sphere_μB": 1.18}, "structure": {"cell": {"a": 8.064}, "sites": [["Ba", "8c", 0.25, 0.25, 0.25], ["Mg", "4a", 0, 0, 0], ["Rh", "4b", 0.5, 0.5, 0.5], ["O", "24e", 0.2598, 0, 0]], "relaxed_in": "r²SCAN", "starting_structure": "a calculated one from the Alexandria database"}, "ground_state": {"method": "r²SCAN", "program": "dft", "energy_above_hull_meV_per_atom": 0, "magnetic_order": "antiferromagnetic"}, "notes_on_the_results": {"notes": ["In the calculated order, spins are opposed in 2/3 of the Rh–Rh pairs at 5.70 Å and in none at 8.06 Å. The real crystal's pattern can be another.", "It isn't an altermagnet, since a translation takes one spin's atoms to the other's, which makes the two spins' bands the same at every k-point. None of the orders that were searched is one.", "The remaining notes are on the crystal's structure and ground state.", "Without a U, the gap in r²SCAN of a compound with moments on an open d shell can be several times too narrow.", "The ground state leaves out spin–orbit coupling, which is strong on Rh, and can change or remove the moments, and with them the order and any gap."]}}